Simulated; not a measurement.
{"formula": "La2OSeF2", "space_group": "P6_3/m", "property": "phonon spectrum", "method": {"name": "harmonic phonons by finite displacements in r²SCAN", "program": "The DFT code for the forces and phonopy 4.13 for the interpolation, with our own scripts for the force constants and sums", "known_error": "In our tests of r²SCAN on insulators without moments, the highest optical frequency at Γ, without any longitudinal shift, was typically 1.3% from the measured one (91 crystals) and the entropy at 298 K 1.2% (62), with nine in ten within about 6 and 4%, but one soft polar mode was 30% too low."}, "notes": ["The force constants are from frozen waves at 4 distinct wavevectors, on a superlattice that is at least 7 Å across.", "The LO–TO splitting is from Born charges and ε∞ found by perturbation theory with r²SCAN.", "On a superlattice under 10 Å across the displacements may be off by 5% or more, since it has few of the long waves on which they rest.", "The sums over the modes are given whether or not the crystal survives to each temperature, and leave out anharmonicity and thermal expansion.", "An instability between the calculated wavevectors could be missed, as could a weak one to a uniform strain.", "The Debye temperature is that of a Debye spectrum with the same mean frequency, and can lie far from the usual one, which rests on the sound waves.", "The dispersion's lines are in the reciprocal axes of the conventional cell, and run from Γ up to the wave that doubles the primitive cell. A point with * is interpolated, which is least sure for the lowest branches, and can make a real mode imaginary. At ζ = 0 the longitudinal modes have their shift for that direction. On a superlattice under 10 Å across, a low mode with * can be off by half or more, as one was in our test of HfVGe. Only the lowest and the highest modes are listed, and … stands for the rest.", "The remaining notes are on the crystal's structure and ground state.", "The gap in r²SCAN is typically 20 to 30% too narrow, by our tests."], "structure": {"cell": {"a": 14.088, "c": 3.992}, "sites": [["La", "6h", 0.0536, 0.2894, 0.25], ["La", "6h", 0.1195, 0.6035, 0.25], ["O", "6h", 0.4286, 0.0156, 0.25], ["Se", "6h", 0.4852, 0.282, 0.25], ["F", "6h", 0.068, 0.752, 0.25], ["F", "6h", 0.2114, 0.1098, 0.25]], "relaxed_in": "r²SCAN", "starting_structure": "a calculated one from the Open Quantum Materials Database"}, "values": {"has_imaginary_modes": false, "highest_frequency_cm-1": 495, "optical_frequencies_at_gamma_cm-1": [52, 60, 60, 68, 68, 69, 69, 71, 71, 71, 84, 90, 91, 100, 101, 101, 103, 103, 103, 103, 103, 110, 110, 110, 115, 115, 118, 120, 120, 122, 122, 123, 125, 125, 129, 135, 135, 138, 141, 142, 142, 152, 152, 163, 163, 169, 169, 177, 183, 187, 187, 188, 201, 201, 212, 213, 213, 214, 214, 216, 220, 221, 223, 223, 236, 236, 246, 246, 263, 270, 275, 275, 283, 285, 288, 288, 296, 296, 297, 300, 300, 306, 315, 315, 324, 324, 330, 330, 332, 333, 345, 358, 358, 359, 360, 360, 392, 394, 394, 425, 425, 434, 437, 437, 495], "frequencies_at_zone_boundary_cm-1": {"M": [29, 34, 35, 37, 49, 52, 53, 64, 72, 72, 76, 83, 84, 89, 90, 90, 92, 93, 96, 97, 99, 100, 102, 103, 105, 107, 115, 116, 118, 118, 120, 120, 121, 124, 126, 127, 130, 130, 134, 135, 144, 145, 146, 149, 150, 159, 163, 163, 168, 171, 176, 184, 187, 188, 188, 198, 202, 212, 213, 213, 215, 215, 216, 220, 223, 224, 234, 236, 242, 245, 262, 265, 271, 273, 285, 285, 286, 288, 296, 296, 297, 298, 299, 300, 307, 313, 322, 325, 328, 328, 330, 331, 332, 348, 352, 358, 359, 359, 360, 393, 409, 418, 425, 427, 429, 433, 489, 494], "L": [89, 89, 92, 92, 95, 95, 99, 99, 100, 100, 102, 102, 105, 105, 108, 108, 108, 108, 111, 111, 113, 113, 118, 118, 120, 120, 125, 125, 127, 127, 136, 136, 136, 136, 137, 137, 141, 141, 142, 142, 145, 145, 169, 169, 171, 171, 172, 172, 188, 188, 190, 190, 192, 192, 195, 195, 196, 196, 200, 200, 211, 211, 214, 214, 215, 215, 224, 224, 225, 225, 228, 228, 269, 269, 270, 270, 272, 272, 281, 281, 282, 282, 288, 288, 306, 306, 313, 313, 317, 317, 330, 330, 332, 332, 336, 336, 378, 378, 386, 386, 390, 390, 439, 439, 443, 443, 444, 444], "A": [91, 91, 91, 91, 98, 98, 98, 98, 99, 99, 101, 101, 105, 105, 105, 105, 111, 111, 111, 111, 112, 112, 121, 121, 121, 121, 122, 122, 127, 127, 137, 137, 137, 137, 137, 137, 141, 141, 141, 141, 145, 145, 171, 171, 171, 171, 172, 172, 189, 189, 189, 189, 191, 191, 196, 196, 196, 196, 198, 198, 213, 213, 214, 214, 214, 214, 223, 223, 223, 223, 228, 228, 269, 269, 269, 269, 272, 272, 281, 281, 281, 281, 288, 288, 312, 312, 312, 312, 314, 314, 330, 330, 330, 330, 337, 337, 382, 382, 386, 386, 386, 386, 439, 439, 444, 444, 444, 444]}, "dispersion_cm-1": {"(ζ, 0, 0)": {"ζ = 0": [0, 0, 0, 52, 60, 60, 68, 68, 69, 69, 71, 71, 71, 84, 90, 91, 100, 101, 101, 103, 103, 103, 103, 103, "…", 425, 425, 434, 437, 486, 495], "ζ = 1/4*": [17, 18, 30, 44, 51, 55, 57, 69, 70, 71, 76, 78, 84, 86, 87, "…", 426, 433, 434, 487, 495], "ζ = 1/2": [29, 34, 35, 37, 49, 52, 53, 64, 72, 72, 76, 83, 84, 89, 90, "…", 427, 429, 433, 489, 494]}, "(ζ, ζ, 0)": {"ζ = 0": [0, 0, 0, 52, 60, 60, 68, 68, 69, 69, 71, 71, 71, 84, 90, 91, 100, 101, 101, 103, 103, 103, 103, 103, "…", 425, 425, 434, 437, 486, 495], "ζ = 1/3*": [33, 33, 39, 39, 43, 43, 59, 72, 72, 77, 78, 78, 81, 83, 83, 86, 95, 95, 97, 97, 99, 100, 100, "…", 416, 427, 427, 427, 434, 492, 492], "ζ = 1/2": [29, 34, 35, 37, 49, 52, 53, 64, 72, 72, 76, 83, 84, 89, 90, "…", 427, 429, 433, 489, 494]}, "(0, 0, ζ)": {"ζ = 0": [0, 0, 0, 52, 60, 60, 68, 68, 69, 69, 71, 71, 71, 84, 90, 91, 100, 101, 101, 103, 103, 103, 103, 103, 110, "…", 415, 425, 425, 434, 437, 437, 495], "ζ = 1/4*": [54, 54, 71, 71, 71, 74, 74, 81, 86, 90, 93, 93, 96, 96, 101, 101, 102, 108, 110, 110, 110, 116, 116, 126, "…", 404, 424, 429, 429, 432, 432, 438], "ζ = 1/2": [91, 91, 91, 91, 98, 98, 98, 98, 99, 99, 101, 101, 105, 105, 105, 105, 111, 111, 111, 111, 112, 112, 121, 121, 121, 121, 122, 122, 127, 127, 137, 137, 137, 137, 137, 137, 141, 141, 141, 141, 145, 145, 171, 171, 171, 171, "…", 337, 337, 382, 382, 386, 386, 386, 386, 439, 439, 444, 444, 444, 444]}}, "density_of_states": {"bin_width_cm-1": 25, "percent_of_modes": [0, 1, 3, 8, 13, 13, 6, 8, 10, 3, 4, 6, 6, 4, 3, 4, 1, 5, 0, 0]}, "mean_frequency_cm-1": 211, "mean_frequency_by_element_cm-1": {"La": 134, "O": 358, "Se": 128, "F": 257}, "debye_temperature_of_the_mean_frequency_K": 405, "widest_gap_cm-1": 0, "zero_point_energy_meV_per_atom": 39.3, "vibrational_free_energy_meV_per_atom": {"50 K": 39, "100 K": 36, "200 K": 20, "298 K": -5, "600 K": -125, "1000 K": -343}, "vibrational_entropy_J_per_K_mol_atoms": {"50 K": 2.5, "100 K": 8.9, "200 K": 20.7, "298 K": 29.2, "600 K": 45.7, "1000 K": 58.3}, "isochoric_heat_capacity_J_per_K_mol_atoms": {"50 K": 5.6, "100 K": 13.2, "200 K": 20.2, "298 K": 22.5, "600 K": 24.3, "1000 K": 24.7}, "isochoric_specific_heat_at_298_K_J_per_g_K": 0.329, "mean_on_site_force_constant_N_per_m": {"La": 175, "O": 126, "Se": 84, "F": 79}, "rms_displacement_along_one_axis_at_298_K_Å": {"La": 0.075, "O": 0.084, "Se": 0.088, "F": 0.098}, "rms_displacement_along_one_axis_at_0_K_Å": {"La": 0.033, "O": 0.057, "Se": 0.043, "F": 0.062}, "rms_displacement_by_axis_at_298_K_Å": {"La": {"c": 0.07, "perpendicular to c": 0.077}, "O": {"c": 0.082, "perpendicular to c": 0.086}, "Se": {"c": 0.085, "perpendicular to c": 0.09}, "F": {"c": 0.094, "perpendicular to c": 0.1}}}, "ground_state": {"method": "r²SCAN", "program": "dft", "energy_above_hull_meV_per_atom": 0, "magnetic_order": "none"}, "notes_on_the_results": {"notes": ["The optical frequencies at Γ are without the shift of the longitudinal modes, which takes none above the highest.", "The zone's boundary is listed only where a wave doubles the cell. The softest mode there has 70% of its kinetic energy on La and 18% on Se, and moves the atoms mostly perpendicular to c.", "The spectrum has no gap wider than 6 cm⁻¹."]}, "run_times": {"this_property": ["r²SCAN single point (36 atoms, 32 k-points): 88 s on 4 vCPUs (Intel Xeon).", "r²SCAN single point, 96 runs: from 22 s (36 atoms, 32 k-points) to 3.9 min (72 atoms, 16 k-points) on 16 vCPUs, summing to 2.6 h.", "r²SCAN DFPT permittivity and Born charges with their ground state (36 atoms, 28 k-points, further k-points of its own for the field's response): 1.8 min on 16 vCPUs (Intel Xeon).", "phonopy, phonon spectrum and thermal properties from given force constants (36 atoms): 9 s on 4 vCPUs (AMD EPYC).", "phonopy, phonon density of states from given force constants (36 atoms): 5 s on 4 vCPUs (AMD EPYC).", "phonopy, phonon dispersion from given force constants (36 atoms): 2 s on 4 vCPUs (AMD EPYC).", "Together these used 42 vCPU-hours."]}}